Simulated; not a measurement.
{"series": "Capture at the levels of N_Si in SiGe, ordered as zinc blende (the real alloy is random)", "what_changes": "the charge", "about": "These values are gathered from the members' own records, and the series may have further members that aren't given here. A pair of members is compared in the methods that have both. The methods disagree on it if two put it in opposite orders, each by more than any stated margin, and it's otherwise too close to tell if one is within that margin. Signs are counted likewise. A percentage is null where the mean size is within the margin. Agreement between methods doesn't show that they're right.", "quantities": [{"quantity": "the level above the valence band, in eV", "methods_and_checks": ["DFT, in supercells of 120 to 224 sites, with the screened hybrid HSE06, r²SCAN with 1/ε∞ of exact exchange (DD-r²SCAN), the middle-range hybrid HISS and plain r²SCAN. Each has its own band edges and its own curves, along the line between the two charges' minima. A small v is a vacancy. HSE06's levels passed their lab check, missing 55 measured ones, mostly in Si, Ge and GaN, by 0.13 eV on average (10% of the gap), while HISS's and r²SCAN's failed it. HSE06's differences within a host missed by 0.14 eV, nearly their own mean size, its only three in oxides were about 0.4 eV too shallow, and no gate oxide or silicon nitride was checked."], "members": [{"member": "(+1/0)", "HSE06": 0.53, "DD-r²SCAN": 0.45, "HISS": 0.79, "r²SCAN": 0.25}, {"member": "(0/-1)", "note": "Its own record has further notes. The search for starts, in HSE06 or r²SCAN, met a state well under its own lowest N_Si(-1), at this charge or another, in which the host had rearranged further or another defect had formed. That state wasn't taken as a start.", "HSE06": 0.87, "DD-r²SCAN": 0.81, "HISS": 1.16, "r²SCAN": 0.59}], "agreement": {"margin": 0.03, "all methods": {"on_each_member's_sign": {"agree": 2, "disagree": 0}, "on_each_pair's_order": {"disagree": 0}}, "DD-r²SCAN against HSE06": {"on_each_member's_sign": {"agree": 2, "disagree": 0}, "on_each_pair's_order": {"disagree": 0}, "mean_difference": -0.07, "mean_absolute_difference_as_percent_of_the_mean_size": 10.0, "mean_absolute_difference_in_changes_between_members_as_percent_of_their_mean_size": 5.9}, "HISS against HSE06": {"on_each_member's_sign": {"agree": 2, "disagree": 0}, "on_each_pair's_order": {"disagree": 0}, "mean_difference": 0.275, "mean_absolute_difference_as_percent_of_the_mean_size": 39.3, "mean_absolute_difference_in_changes_between_members_as_percent_of_their_mean_size": 8.8}, "r²SCAN against HSE06": {"on_each_member's_sign": {"agree": 2, "disagree": 0}, "on_each_pair's_order": {"disagree": 0}, "mean_difference": -0.28, "mean_absolute_difference_as_percent_of_the_mean_size": 40.0, "mean_absolute_difference_in_changes_between_members_as_percent_of_their_mean_size": 0.0}}}, {"quantity": "the mean of the two charges' relaxation energies, in eV", "methods_and_checks": ["DFT, in supercells of 120 to 224 sites, with the screened hybrid HSE06, r²SCAN with 1/ε∞ of exact exchange (DD-r²SCAN), the middle-range hybrid HISS and plain r²SCAN. Each has its own band edges and its own curves, along the line between the two charges' minima. A small v is a vacancy. These missed their lab check: 20 in HSE06, mostly in GaN, were too large by 0.17 eV on average (53% of their mean), as an offset and not a factor, though changes within a host were good to 28%."], "members": [{"member": "(+1/0)", "HSE06": 0.04, "DD-r²SCAN": 0.04, "HISS": 0.04, "r²SCAN": 0.04}, {"member": "(0/-1)", "note": "Its own record has further notes.", "HSE06": 0.04, "DD-r²SCAN": 0.04, "HISS": 0.04, "r²SCAN": 0.03}], "agreement": {"margin": 0.03, "all methods": {"on_each_member's_sign": {"disagree": 0}, "on_each_pair's_order": {"agree": 0, "disagree": 0}}, "DD-r²SCAN against HSE06": {"on_each_member's_sign": {"agree": 2, "disagree": 0}, "on_each_pair's_order": {"agree": 0, "disagree": 0}, "mean_difference": 0.0, "mean_absolute_difference_as_percent_of_the_mean_size": 0.0, "mean_absolute_difference_in_changes_between_members_as_percent_of_their_mean_size": null}, "HISS against HSE06": {"on_each_member's_sign": {"agree": 2, "disagree": 0}, "on_each_pair's_order": {"agree": 0, "disagree": 0}, "mean_difference": 0.0, "mean_absolute_difference_as_percent_of_the_mean_size": 0.0, "mean_absolute_difference_in_changes_between_members_as_percent_of_their_mean_size": null}, "r²SCAN against HSE06": {"on_each_member's_sign": {"disagree": 0}, "on_each_pair's_order": {"agree": 0, "disagree": 0}, "mean_difference": -0.005, "mean_absolute_difference_as_percent_of_the_mean_size": 12.5, "mean_absolute_difference_in_changes_between_members_as_percent_of_their_mean_size": null}}}, {"quantity": "the classical barrier to capturing an electron, in eV, where the level is in the gap and the curves give one under 2.5", "methods_and_checks": ["DFT, in supercells of 120 to 224 sites, with the screened hybrid HSE06, r²SCAN with 1/ε∞ of exact exchange (DD-r²SCAN), the middle-range hybrid HISS and plain r²SCAN. Each has its own band edges and its own curves, along the line between the two charges' minima. A small v is a vacancy. These missed their lab check: half of 16 in HSE06 were 0.12 to 2.3 eV where the measured activation energy is under 0.09, so a high one doesn't show that the real capture is slow."], "members": [{"member": "(+1/0)", "note": "HSE06's, HISS's and r²SCAN's rest on an extended curve."}, {"member": "(0/-1)", "note": "Its own record has further notes."}]}, {"quantity": "the classical barrier to capturing a hole, in eV, where the level is in the gap and the curves give one under 2.5", "methods_and_checks": ["DFT, in supercells of 120 to 224 sites, with the screened hybrid HSE06, r²SCAN with 1/ε∞ of exact exchange (DD-r²SCAN), the middle-range hybrid HISS and plain r²SCAN. Each has its own band edges and its own curves, along the line between the two charges' minima. A small v is a vacancy. These missed their lab check: half of 16 in HSE06 were 0.12 to 2.3 eV where the measured activation energy is under 0.09, so a high one doesn't show that the real capture is slow."], "members": [{"member": "(+1/0)"}, {"member": "(0/-1)", "note": "Its own record has further notes. HSE06's is over 2.5. r²SCAN's rests on an extended curve."}]}]}